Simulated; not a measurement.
{"formula": "CrAsTe", "space_group": "P2_13", "property": "refractive index and optical absorption", "method": {"name": "r²SCAN by independent particles, moved to HSE06's gap, without excitons, local fields, phonons or spin–orbit coupling", "program": "dft", "known_error": "We have no test on magnets, and in our tests on 54 other crystals with direct gaps over 1.2 eV, it missed the refractive index measured below the gap by 3% on average."}, "notes": ["In a magnet one shift for all transitions is crude, and those within an ion's own shell, which colour many such crystals, are missing. If p, d or f levels of Te form a band edge, spin–orbit coupling mixes them, which can brighten a weak or forbidden transition, though not one that parity forbids.", "HSE06 can open a false gap in a magnetic chalcogenide, pnictide or intermetallic compound of V, Cr, Fe, Co or Ni that is really a metal, or make a real gap far too wide: in one of our tests three times the measured one.", "The onsets share the error of HSE06's gap. In our tests on 44 magnetic insulators of 3d metals, HSE06 missed the measured gap, mostly an edge of absorption, by 0.7 eV on average, and was usually too wide.", "Coordinates of k are in the reciprocal axes of the conventional cell.", "The remaining notes are on the crystal's structure and ground state.", "r²SCAN can choose the wrong magnetic order, or give one to a crystal that really has none."], "caution": "Some of these results are doubtful; see the notes after them.", "values": {"refractive_index_at_long_wavelengths": 4.0, "electronic_permittivity": 16.0, "refractive_index_at_589_nm": 4.96, "abbe_number": null, "onset_of_direct_absorption_at_1_per_μm_eV": 1.41, "onset_above_band_gap_eV": 0.37, "onset_of_direct_absorption_at_10_per_μm_eV": 1.72, "direct_absorption_at_589_nm_per_μm": 26, "efficiency_of_an_ideal_solar_cell_0.5_μm_thick_by_direct_absorption_percent": 22.1}, "structure": {"cell": {"a": 6.39}, "sites": [["Cr", "4a", 0.2655, 0.2655, 0.2655], ["As", "4a", 0.8689, 0.8689, 0.8689], ["Te", "4a", 0.6325, 0.6325, 0.6325]], "relaxed_in": "r²SCAN", "starting_structure": "a calculated one from the Alexandria database"}, "ground_state": {"method": "r²SCAN", "program": "dft", "energy_above_hull_meV_per_atom": 5, "magnetic_order": "ferromagnetic"}, "notes_on_the_results": {"notes": ["Every transition is moved up by 0.25 eV, which makes the least direct gap 1.39 eV, as in HSE06. The band gap in HSE06 is 1.04 eV, and without phonons nothing is absorbed between the two.", "The transition across r²SCAN's least direct gap, at a point near k = (0.26, 0.01, 0.01), is weak: its Kane energy 2|p|²/m is 0.22 eV, as a mean over polarisations. The first transition at that point whose mean Kane energy is 1 eV or more lies 1.39 eV higher.", "Up to 8 eV, the mean ε₂, smoothed, has a peak of 23 at 3.0 eV.", "Light of 589 nm lies above the direct gap, so the index there is the real part of a complex one, which we haven't tested and which can change fast with the wavelength. The index doesn't rise from 656 nm to 486, where it is 4.85 and 4.58, so it has no Abbe number.", "Sunlight (AM1.5G) offers 46.3 mA/cm² above the band gap of 1.04 eV, of which a film 500 nm thick on a mirror, with no reflection at its front, absorbs 32.6 by direct transitions. With only the radiative loss of a perfect absorber with that gap, a film's efficiency would be 22.1%. With so indirect a gap a real film also absorbs with a phonon's help, as silicon does, and could be far more efficient.", "The remaining notes are on the crystal's structure and ground state.", "Without a U, the gap in r²SCAN of a compound with moments on an open d shell can be several times too narrow."]}, "run_times": {"this_property": ["HSE06 single point with band energies (12 atoms, 32 k-points, bands at 2 k-points, spin-polarised): 87 s on 16 vCPUs (AMD EPYC).", "PBEsol+U single point, 6 runs (12 atoms, 3×3×3 k-mesh, spin-polarised): 12 to 28 s each on 4 vCPUs (AMD EPYC), summing to 2.2 min.", "PBEsol+U search for the lowest filling of the orbitals (12 atoms, 3×3×3 k-mesh, spin-polarised, light settings): 2.8 min on 4 vCPUs (AMD EPYC).", "HSE06 single point with band energies (12 atoms, 32 k-points, bands at 2 k-points, spin-polarised): 2.0 min on 16 vCPUs (AMD EPYC).", "r²SCAN single point with independent-particle optics, 2 runs (12 atoms, 128 k-points, spin-polarised): 71 s (1 k-point for the optics, 38 empty bands) and 14 min (70 empty bands) on 4 vCPUs (AMD EPYC).", "Together these used 2.3 vCPU-hours."]}}